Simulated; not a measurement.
{"formula": "Ga4TiO8", "space_group": "C2/m", "property": "point defect", "of": {"defect": "interstitial Ga"}, "method": {"name": "HSE06 supercell at one k-point, with the atoms held where r²SCAN left them after a search in PBEsol, and corrected for its size", "program": "VASP 6.6.1, with our DFT code for the band gap and the permittivities, and pydefect 0.10.1 for the correction"}, "notes": ["Charges from +3 to −1 were calculated, in a supercell of 65 atoms whose images lie 9.5 Å apart. There, at one mean-value k-point, away from Γ, VASP relaxed eleven defect structures with PBEsol, and then, with r²SCAN, the best at each charge that the defect held. A relaxation stops, often at its first step in the second functional, once it is predicted to gain under 4 meV more in the first or 8 meV in the second, and that gain is counted. One that runs out of steps may have up to 50 meV left. The size correction (after Kumagai and Oba) uses a static permittivity of 10 to 79 by axis.", "Each charge's spin was chosen at a k-point that splits degenerate levels, and in PBEsol unless another came close there, so a higher one may be the true one. Only its likeliest places were calculated, so a lower one may have been missed. Only the nearest neighbours are listed, so longer bonds may be left out.", "In such a compound of Ti, HSE06's gap may be too wide as well as too narrow, and the levels' depths err with it.", "The remaining notes are on the crystal's structure and ground state.", "The gap in r²SCAN is typically 20 to 30% too narrow, by our tests."], "caution": "Some of these results are doubtful; see the notes after them.", "values": {"host_band_gap_eV": 4.26, "stable_charges": [3, 1, 0], "transition_levels": [{"charges": "+3/+1", "above_valence_band_eV": 3.21, "below_conduction_band_eV": 1.05}, {"charges": "+1/0", "above_valence_band_eV": null, "below_conduction_band_eV": null}]}, "structure": {"cell": {"a": 12.234, "b": 3.023, "c": 9.495, "beta": 124.29}, "sites": [["Ga", "4i", 0.2402, 0, 0.6362], ["Ga", "4i", 0.4642, 0, 0.2877], ["Ti", "2a", 0, 0, 0], ["O", "4i", 0.1076, 0, 0.6891], ["O", "4i", 0.1657, 0, 0.2202], ["O", "4i", 0.3547, 0, 0.5406], ["O", "4i", 0.4428, 0, 0.0794]], "relaxed_in": "r²SCAN", "starting_structure": "a calculated one from the Materials Project"}, "ground_state": {"method": "r²SCAN", "program": "our DFT code", "energy_above_hull_meV_per_atom": 5, "magnetic_order": "none"}, "notes_on_the_results": {"notes": ["VASP then ran HSE06 on four of the defect's structures and on the perfect cell, with the atoms held. Those are the states that were stable in r²SCAN or might become so, and the hybrid hasn't tested any other charge. The valence-band top is the perfect cell's highest level, moved by r²SCAN's step from its k-point to the true top, and the gap of 4.3 eV is HSE06's by our DFT code.", "A carrier is widely spread in the hybrid. In so small a cell its exchange with itself and the size correction then make its level too deep, so that isn't settled.", "As the Fermi level rises through the gap, the defect's charge goes from +3 to +1, then 0. (+3/+1) lies 3.21 eV above the valence-band top and 1.05 eV below the conduction-band bottom. It takes more than one electron at once (negative U), and there the charge +2 lies 0.19 eV higher. (+1/0) isn't settled, and came out 3.87 eV above the valence-band top and 0.39 eV below the conduction-band bottom. No negative state was found to be stable in the gap.", "Counting from the valence-band top, the study from r²SCAN's energies, in the same gap, has (+3/+1) at 3.16 eV; (+1/0) not settled.", "At a charge of +3, it has 4 O at 1.94 to 2.00 Å. At a charge of +1, it has 3 O at 2.12 to 2.15 Å. At a charge of 0, with one unpaired electron and 70% of the atoms' spin on two Ti, it has 3 O at 2.14 Å.", "At a charge of 0, HSE06 leaves a force of 0.7 eV/Å, net of any in the perfect cell, on an atom, so that state might gain up to some tenths of an eV by relaxing. At a charge of 0 a carrier has a wide orbital, which in so small a cell gains up to 0.18 eV too much by exchange with itself, so it may be bound that much less."], "on_the_method": {"known_error": "This sort of defect wasn't checked systematically, but donors' levels deeper than 0.1 eV were 0.3 eV from measured ones on average, and anion vacancies' 0.5 eV."}}, "run_times": {"this_property": ["Our DFT code, r²SCAN single point (13 atoms, 81 k-points): 9 s on 4 vCPUs (AMD EPYC).", "Our DFT code, HSE06 single point with band energies (13 atoms, 81 k-points, bands at 1 k-point): 51 s on 16 vCPUs (AMD EPYC).", "Our DFT code, r²SCAN single point with band energies (13 atoms, 135 k-points, bands at 4 k-points): 10 s on 4 vCPUs (AMD EPYC).", "Our DFT code, r²SCAN DFPT Γ-point phonons, permittivity and Born charges with their ground state (13 atoms, 81 k-points, further k-points of its own for the field's response): 31 s on 16 vCPUs (AMD EPYC).", "Our DFT code, r²SCAN DFPT Γ-point phonons with their ground state (13 atoms, 240 k-points): 30 s on 16 vCPUs (AMD EPYC).", "pydefect, finite-size charge corrections, 17 runs: 2 to 4 s each on 4 vCPUs (AMD EPYC), summing to 53 s.", "Its runs, timed or not, include those on the perfect crystal, and the semilocal search for the defect's structures."]}}